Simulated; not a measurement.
{"formula": "CoIr3", "space_group": "C2/m", "property": "magnetic moments under pressure", "method": {"name": "r²SCAN, from cells of slightly less and more volume with the shape and atoms relaxed, at 0 K", "program": "dft", "known_error": "In our tests of r²SCAN on three strongly magnetic metals, the net moment's fall with pressure was within 12% of the measured one in two of them, but three times too small in YFe₂, and in 29 crystals whose d ln m/d ln V was 1 or more, another meta-GGA found no magnetic order in half, and typically differed by a factor of two in the rest."}, "notes": ["The values leave out spin–orbit coupling.", "The remaining notes are on the crystal's structure and ground state.", "r²SCAN puts the magnetic metals Cr, Fe and Co too low in energy beside many of their compounds, so one that has been made can seem unstable, most of all where that element is among its competing phases.", "r²SCAN can give a metal moments that are too large, or that the real one lacks, and can choose the wrong order."], "values": {"log_moment_slope_with_log_volume": 1.1, "hydrostatic_bulk_modulus_GPa": 319}, "structure": {"cell": {"a": 8.836, "b": 2.693, "c": 4.62, "beta": 100.29}, "sites": [["Co", "2a", 0, 0, 0], ["Ir", "2d", 0, 0.5, 0.5], ["Ir", "4i", 0.2507, 0, 0.7532]], "relaxed_in": "r²SCAN", "starting_structure": "a calculated one from the Alexandria database"}, "ground_state": {"method": "r²SCAN", "program": "dft", "energy_above_hull_meV_per_atom": 4, "magnetic_order": "antiferromagnetic"}, "notes_on_the_results": {"notes": ["With 2% less and more volume (steps of 0.02 in ln V), and the shape and atoms relaxed, in the same magnetic order, the pressure changes by +6.69 and −6.05 GPa, which is a bulk modulus of 319 GPa. Each 1% of volume changes a by 0.33%, b by 0.32% and c by 0.34%, and the angles too.", "The integral of the spin density's size, which is 0.60 μB per atom, changes by −2.28% when squeezed and by +2.11% when stretched, so d ln m/d ln V is 1.10."]}, "run_times": {"this_property": ["r²SCAN relaxation in a fixed cell, 7 runs (16 atoms, 432 k-points, spin-polarised): from 63 s (3 steps) to 88 s (4 steps) on 16 vCPUs (AMD EPYC), summing to 8.3 min."]}}